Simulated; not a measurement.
{"material": "amorphous SiO₂/largely crystalline HfO₂ with an oxide layer of 75% Ba and 25% Lu", "family": "dipole layers between amorphous silica and largely crystalline hafnia", "design": {"dopant": "Ba", "codopant": "Lu", "share": 25}, "added_cations_1e14_per_cm2": {"Ba": 5.44, "Lu": 1.81}, "method": "Learned potentials made this structure. NEP89 quenched the two films, and PET-MAD relaxed them, and then, with every mass set to 25 u, melted the middle of the stack at 5000 K, held it at 3200 K for 4.5 ps, cooled it to 1400 K in 9 ps and then to 100 K, and relaxed it. r²SCAN at 500 eV (PAW, Γ point, dipole correction) then relaxed it for up to 12 steps, towards 0.12 eV/Å. Atoms tagged 0 stayed where the potentials put them, and those tagged 2 moved as one body. The undoped stacks' and crystalline oxides' values were calculated beforehand in the DFT code, with the same PAW files. A threshold shift is the vacuum step of a blank, which is the same stack with a layer of HfO₂, less this stack's.", "check_against_measurements": "This method missed its check: for six elements, differences between mean shifts were 0.32 V off, where 0.25 was allowed and predicting no change gives 0.44. That supports a large change's direction, and not its size. The other quantities are unchecked. No measured shift was compared for Ba. No measured shift was compared for Lu.", "limits": "There is no silicon channel, gate metal or fixed charge, and the layer was put at the interface by hand. The potentials have no explicit long-range electrostatics. PET-MAD's energies favour large dipoles more than r²SCAN's do, so it probably exaggerates differences between layers. The slab's free faces can set its gap. The melt's height is fixed by an assumed volume for each oxide, which the added thickness mostly repeats.", "note": "This is one small glass. Its step scatters from glass to glass by 0.6 to 1.2 V, depending on the layer, so only the mean of many is a prediction. A state's shares are as the DFT code divides it among the atoms, and another division would give other shares.", "zero_of_the_shifts": "The blank only adds HfO₂ to HfO₂, which should shift nothing, yet its vacuum step lies 0.26 ± 0.05 V from that of the stack with no layer, for an unknown cause. So the zero of these shifts is unsure by about that much, and those from the blank were mostly more negative than the measured ones.", "threshold_shift_of_all_cells_V": {"mean": -1.091, "standard_error": 0.083, "cells": 128, "mean_from_the_stack_with_no_layer": -0.827}, "r2SCAN": {"vacuum_step_hafnia_less_silica_eV": -0.877, "slab_gap_eV": 3.976, "highest_filled_state_shares": {"Si": 0.0, "O": 0.88, "Hf": 0.01, "Ba": 0.06, "Lu": 0.05}, "lowest_empty_state_shares": {"Si": 0.0, "O": 0.39, "Hf": 0.61, "Ba": 0.0, "Lu": 0.0}, "threshold_shift_V": -1.097, "largest_force_left_eV_per_angstrom": 0.16, "dopants": {"Ba": {"effective_coordination_number": 5.92, "oxygen_bond_angstrom": 2.733, "share_of_its_oxygens_on_Si": 0.87, "share_of_its_oxygens_on_Hf": 0.2}, "Lu": {"effective_coordination_number": 5.74, "oxygen_bond_angstrom": 2.222, "share_of_its_oxygens_on_Si": 0.45, "share_of_its_oxygens_on_Hf": 0.55}}, "Si_O_Si_bridges": 39, "oxygens_on_one_Si": 18, "O_O_bonds": 0}, "structure_from_the_learned_potentials": {"cell_angstrom": [10.5, 10.5, 30.0], "elements": "Si Si O O O Si O Si Si O O Si O O Si O O O O O O Si O O Si Si Si Si O O O Si O O O O Si O Si O O O O O Si O O O Si O O Si O Si O O Si O O O Si O Si O O O O O Si O Si O O O O Hf O Hf O Hf O O Hf O Hf Hf O O Hf O O O Hf O Hf O Hf O O O Hf O Hf O Hf Hf O Hf O O O O O O O O O O O O Hf O O O O Hf Hf O O Hf O O O Hf Hf Hf O Hf O O Hf O O O Ba O Ba O Lu Ba O O O O O Ba Ba Ba O O Lu", "tags": "01101100010001111011011010111101100111011111110010010011101000001100010021211111222212222112121221111122111221211121212122121212122221222111221111111111111111111", "positions_angstrom": [[5.265, 9.789, 6.447], [7.585, 5.719, 9.494], [0.083, 1.182, 15.864], [4.364, 3.748, 6.851], [8.651, 5.222, 10.627], [0.92, 0.812, 17.256], [2.082, 4.79, 7.502], [4.171, 7.804, 8.46], [0.012, 1.104, 7.174], [2.709, 0.515, 10.214], [4.382, 6.175, 8.179], [0.307, 8.926, 6.182], [2.952, 1.602, 7.656], [0.965, 3.514, 14.631], [9.154, 9.144, 11.453], [9.692, 1.757, 13.496], [7.498, 10.411, 18.801], [5.263, 8.869, 7.824], [9.622, 2.8, 10.952], [9.752, 0.169, 11.334], [6.665, 4.502, 8.972], [3.651, 7.738, 11.52], [1.825, 2.942, 9.389], [0.81, 10.486, 6.285], [10.236, 2.521, 14.903], [8.231, 9.89, 6.419], [1.272, 8.372, 12.788], [5.573, 5.614, 11.467], [1.9, 10.058, 17.018], [1.746, 9.944, 12.683], [0.596, 0.721, 8.672], [5.705, 5.113, 14.421], [6.976, 5.393, 15.399], [3.448, 6.298, 5.811], [4.139, 8.991, 5.52], [7.766, 9.16, 12.198], [2.44, 0.677, 11.868], [5.644, 10.037, 17.155], [2.056, 1.378, 8.99], [2.035, 7.64, 11.565], [9.244, 8.366, 10.006], [1.534, 7.855, 14.264], [6.491, 6.512, 10.455], [7.037, 2.161, 10.686], [10.054, 4.332, 10.586], [1.256, 1.807, 11.925], [1.498, 8.148, 5.391], [10.365, 4.466, 8.978], [10.125, 1.626, 11.926], [6.758, 9.815, 5.76], [2.825, 8.132, 7.602], [6.191, 3.208, 9.906], [8.307, 6.558, 8.271], [2.994, 7.885, 5.994], [4.102, 8.197, 10.003], [3.744, 1.219, 12.563], [6.868, 0.559, 17.357], [8.932, 0.849, 6.81], [10.163, 8.3, 12.476], [9.318, 9.075, 5.493], [3.603, 5.219, 7.072], [0.397, 2.699, 7.063], [4.455, 2.186, 7.458], [5.073, 0.924, 6.621], [5.284, 4.086, 11.004], [0.523, 4.883, 11.703], [5.297, 2.321, 8.857], [10.45, 8.149, 7.6], [1.056, 3.74, 8.172], [4.066, 6.16, 11.627], [9.045, 8.014, 8.43], [8.076, 9.159, 7.852], [2.124, 5.764, 24.549], [1.872, 1.935, 20.498], [9.12, 5.764, 24.546], [4.496, 5.994, 17.066], [4.375, 5.884, 15.017], [3.678, 6.011, 20.551], [7.244, 4.953, 18.712], [0.226, 0.778, 20.517], [9.113, 2.954, 24.605], [2.119, 0.513, 24.555], [0.371, 1.805, 24.183], [0.375, 0.552, 22.6], [2.343, 8.525, 18.748], [9.127, 9.643, 23.086], [9.125, 0.515, 24.557], [0.37, 3.278, 22.797], [3.872, 7.054, 24.182], [5.306, 4.134, 17.054], [9.208, 9.793, 20.894], [5.622, 8.204, 24.609], [7.546, 5.92, 20.412], [5.618, 0.513, 24.542], [5.697, 8.892, 18.897], [7.38, 0.546, 22.599], [2.123, 4.391, 23.078], [9.137, 4.781, 21.028], [0.788, 4.746, 18.692], [2.068, 9.909, 20.842], [5.632, 3.58, 19.018], [9.168, 1.954, 20.615], [9.118, 4.389, 23.08], [7.358, 5.8, 22.599], [0.337, 5.747, 20.312], [3.728, 0.684, 20.449], [4.004, 2.318, 19.226], [5.615, 4.394, 23.082], [2.124, 2.956, 24.606], [7.163, 7.856, 19.872], [2.122, 8.206, 24.608], [0.436, 8.299, 18.456], [1.924, 7.074, 20.271], [5.604, 10.083, 20.829], [7.377, 8.524, 22.797], [2.142, 4.578, 20.956], [5.617, 5.762, 24.56], [5.585, 5.003, 20.799], [3.86, 0.544, 22.594], [9.387, 6.742, 15.579], [5.623, 9.635, 23.078], [5.615, 2.954, 24.606], [3.738, 4.909, 18.82], [3.873, 8.52, 22.789], [9.269, 6.733, 19.445], [3.867, 1.804, 24.175], [2.232, 3.355, 19.129], [3.869, 3.268, 22.781], [4.325, 7.566, 19.558], [7.371, 7.053, 24.184], [0.375, 8.524, 22.787], [0.377, 5.801, 22.594], [7.365, 3.274, 22.787], [9.114, 8.769, 19.009], [0.375, 7.058, 24.177], [2.124, 9.642, 23.08], [3.876, 5.797, 22.598], [7.46, 0.979, 20.596], [8.291, 8.535, 17.266], [2.941, 7.318, 17.221], [7.368, 1.807, 24.178], [9.127, 8.204, 24.609], [6.606, 2.096, 17.888], [6.149, 2.351, 20.569], [5.828, 0.015, 11.219], [6.232, 5.699, 12.954], [1.029, 5.822, 16.135], [8.987, 3.407, 15.431], [6.941, 3.039, 15.883], [3.632, 9.314, 15.106], [5.878, 7.291, 17.387], [1.615, 2.214, 17.656], [10.408, 0.38, 18.52], [4.333, 8.674, 12.586], [5.558, 3.523, 14.295], [9.218, 9.415, 15.009], [2.772, 3.858, 12.751], [9.017, 5.592, 13.414], [7.583, 0.85, 15.956], [3.83, 9.956, 18.924], [7.913, 6.458, 17.04]]}, "structure_after_r2SCAN": {"cell_angstrom": [10.5, 10.5, 30.0], "elements": "Si Si O O O Si O Si Si O O Si O O Si O O O O O O Si O O Si Si Si Si O O O Si O O O O Si O Si O O O O O Si O O O Si O O Si O Si O O Si O O O Si O Si O O O O O Si O Si O O O O Hf O Hf O Hf O O Hf O Hf Hf O O Hf O O O Hf O Hf O Hf O O O Hf O Hf O Hf Hf O Hf O O O O O O O O O O O O Hf O O O O Hf Hf O O Hf O O O Hf Hf Hf O Hf O O Hf O O O Ba O Ba O Lu Ba O O O O O Ba Ba Ba O O Lu", "tags": "01101100010001111011011010111101100111011111110010010011101000001100010021211111222212222112121221111122111221211121212122121212122221222111221111111111111111111", "positions_angstrom": [[5.265, 9.789, 6.447], [7.533, 5.757, 9.467], [-0.164, 1.306, 15.76], [4.364, 3.748, 6.851], [8.595, 5.291, 10.605], [0.584, 0.986, 17.198], [2.082, 4.79, 7.502], [4.171, 7.804, 8.46], [0.012, 1.104, 7.174], [2.7, 0.537, 10.235], [4.382, 6.175, 8.179], [0.307, 8.926, 6.182], [2.952, 1.602, 7.656], [0.832, 3.563, 14.548], [9.058, 9.213, 11.387], [9.567, 1.797, 13.381], [7.254, 10.742, 18.564], [5.263, 8.869, 7.824], [9.527, 2.851, 10.86], [9.662, 0.226, 11.222], [6.665, 4.502, 8.972], [3.507, 7.85, 11.452], [1.837, 2.945, 9.378], [0.81, 10.486, 6.285], [10.048, 2.635, 14.764], [8.231, 9.89, 6.419], [1.156, 8.456, 12.709], [5.434, 5.756, 11.354], [1.632, 10.266, 17.06], [1.608, 10.037, 12.687], [0.596, 0.721, 8.672], [5.529, 5.486, 14.296], [6.858, 5.621, 15.226], [3.448, 6.298, 5.811], [4.139, 8.991, 5.52], [7.659, 9.264, 12.115], [2.347, 0.739, 11.87], [5.451, 10.263, 16.902], [2.056, 1.378, 8.99], [1.889, 7.808, 11.418], [9.212, 8.368, 9.999], [1.501, 7.863, 14.128], [6.39, 6.594, 10.318], [6.904, 2.28, 10.833], [9.988, 4.384, 10.564], [1.163, 1.864, 11.841], [1.498, 8.148, 5.391], [10.365, 4.466, 8.978], [10.033, 1.679, 11.824], [6.758, 9.815, 5.76], [2.825, 8.132, 7.602], [6.112, 3.273, 9.932], [8.307, 6.558, 8.271], [2.994, 7.885, 5.994], [4.056, 8.281, 9.968], [3.627, 1.287, 12.607], [6.627, 0.84, 17.1], [8.932, 0.849, 6.81], [10.044, 8.401, 12.449], [9.318, 9.075, 5.493], [3.603, 5.219, 7.072], [0.397, 2.699, 7.063], [4.455, 2.186, 7.458], [5.073, 0.924, 6.621], [5.148, 4.219, 10.918], [0.443, 4.926, 11.693], [5.297, 2.321, 8.857], [10.45, 8.149, 7.6], [1.056, 3.74, 8.172], [3.913, 6.271, 11.535], [9.045, 8.014, 8.43], [8.076, 9.159, 7.852], [1.954, 6.204, 24.321], [1.696, 2.331, 20.431], [8.95, 6.204, 24.318], [4.331, 6.382, 16.961], [4.288, 6.361, 14.904], [3.546, 6.298, 20.351], [6.979, 5.17, 18.493], [0.035, 1.18, 20.294], [8.943, 3.394, 24.377], [1.949, 0.953, 24.327], [0.201, 2.245, 23.955], [0.205, 0.992, 22.371], [2.221, 8.876, 18.716], [8.956, 10.083, 22.858], [8.955, 0.955, 24.329], [0.2, 3.718, 22.569], [3.702, 7.494, 23.953], [5.048, 4.469, 16.806], [8.973, 10.217, 20.71], [5.452, 8.643, 24.38], [7.357, 6.213, 20.156], [5.447, 0.953, 24.314], [5.541, 9.204, 18.707], [7.21, 0.986, 22.371], [1.953, 4.831, 22.85], [9.027, 5.306, 20.783], [0.696, 5.252, 18.458], [1.925, 10.312, 20.573], [5.368, 3.87, 18.752], [8.955, 2.335, 20.292], [8.947, 4.829, 22.851], [7.188, 6.24, 22.371], [0.174, 6.397, 19.948], [3.61, 1.101, 20.224], [3.679, 2.643, 18.871], [5.445, 4.833, 22.854], [1.954, 3.396, 24.378], [7.034, 8.22, 19.736], [1.952, 8.646, 24.379], [0.261, 8.386, 18.885], [1.933, 7.474, 20.274], [5.454, 10.394, 20.647], [7.206, 8.964, 22.568], [1.957, 4.973, 20.727], [5.447, 6.201, 24.332], [5.431, 5.277, 20.614], [3.69, 0.984, 22.366], [9.299, 6.942, 15.436], [5.453, 10.075, 22.85], [5.444, 3.394, 24.378], [3.56, 5.205, 18.622], [3.703, 8.96, 22.56], [8.91, 6.929, 18.904], [3.697, 2.244, 23.947], [1.965, 3.717, 19.011], [3.699, 3.708, 22.552], [4.201, 7.841, 19.299], [7.201, 7.493, 23.955], [0.205, 8.964, 22.558], [0.206, 6.241, 22.366], [7.194, 3.714, 22.559], [8.866, 9.076, 18.863], [0.205, 7.497, 23.949], [1.954, 10.082, 22.852], [3.706, 6.237, 22.369], [7.257, 1.319, 20.365], [8.208, 8.867, 17.061], [2.728, 7.64, 17.115], [7.198, 2.247, 23.949], [8.957, 8.644, 24.381], [6.292, 2.368, 17.602], [5.759, 2.536, 20.299], [5.684, 0.092, 11.15], [6.106, 5.981, 12.815], [0.951, 5.98, 15.901], [8.786, 3.559, 15.18], [6.689, 3.336, 15.646], [3.432, 9.502, 15.006], [5.792, 7.601, 17.227], [1.082, 2.429, 17.74], [10.048, 0.452, 18.383], [4.163, 8.801, 12.519], [5.233, 3.91, 14.125], [8.889, 9.653, 14.755], [2.696, 3.905, 12.72], [8.87, 5.725, 13.329], [7.332, 1.14, 15.696], [3.73, 10.286, 18.756], [7.83, 6.738, 16.899]]}, "run_times": ["melt and quench of 2 cells with the learned potential PET-MAD, 64 runs (161 atoms): 1,954 to 5,116 s each on 4 vCPUs (AMD EPYC, Intel Xeon).", "r²SCAN relaxation, 128 runs (161 atoms): 110 to 1,022 s each on 16 vCPUs (AMD EPYC, Intel Xeon).", "HSE06 single point, 4 runs (161 atoms): 421 to 685 s each on 16 vCPUs (AMD EPYC, Intel Xeon)."]}